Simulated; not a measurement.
{"formula": "Ca2Mn2O7", "space_group": "P-1", "property": "magnetic ordering temperature, exchange couplings and magnons", "method": {"name": "r²SCAN+U (U = 1.7 eV on Mn) fit to collinear orders' energies, with a classical Monte Carlo", "program": "The DFT code and UppASD 6.0.2", "known_error": "On oxides and fluorides with a U it was mostly too low, and came within a quarter of the measured ordering temperature for 7 of 9 in our first test but only 1 of 11 in a second, where it gave 0.1 to 2 times the measured one, and it was far too high for a ferromagnetic iodide."}, "notes": ["These values belong to the calculated collinear order, which may well not be the real one, and another order would have others.", "The couplings are from the energies of collinear orders, with the relaxed crystal held. 25 runs were made, in cells of up to 44 atoms. The k-meshes have 18 to 36 points.", "The model leaves out anisotropy, which can hold a collinear order against a small gain.", "The Curie–Weiss temperature is much rougher than an ordering temperature, and can have the wrong sign where couplings compete.", "A coupling's neighbours are the number of such pairs that an atom of its first site has, on average.", "With the same couplings, quantum spins S would have mean-field and Curie–Weiss temperatures (S + 1)/S times as large as these classical ones.", "With a U the couplings and magnons may still be too strong. Classical spins order too low, which can hide that in the temperature.", "An element's sites are numbered as they come in the structure.", "The remaining notes are on the crystal's structure and ground state.", "In our tests on oxides, the gap in r²SCAN with a U missed measured ones by 0.5 eV on average, and was about as often too wide as too narrow.", "r²SCAN+U can choose the wrong magnetic order, or give one to a crystal that really has none."], "caution": "The crystal's structure or ground state is in some doubt; see the notes after the results.", "values": {"neel_temperature_K": null, "mean_field_temperature_K": null, "curie_weiss_temperature_K": 38, "model_keeps_the_order": false, "magnon_bandwidth_meV": null, "mean_spins_with_what_they_induce_μB": {"Mn1": 2.0, "Mn2": 2.0}, "chief_couplings": [{"pair": "Mn1–Mn1", "distance_Å": 2.84, "neighbours": 1, "spins": "opposed", "J_meV": 0.49}, {"pair": "Mn1–Mn1", "distance_Å": 4.73, "neighbours": 1, "spins": "opposed", "J_meV": -0.27}, {"pair": "Mn1–Mn2", "distance_Å": 3.28, "neighbours": 1, "spins": "parallel", "J_meV": 10.5}, {"pair": "Mn1–Mn2", "distance_Å": 4.46, "neighbours": 1, "spins": "parallel", "J_meV": -0.48}, {"pair": "Mn1–Mn2", "distance_Å": 4.87, "neighbours": 1, "spins": "opposed", "J_meV": 0.11}, {"pair": "Mn1–Mn2", "distance_Å": 5.9, "neighbours": 1, "spins": "opposed", "J_meV": -0.8}, {"pair": "Mn1–Mn2", "distance_Å": 5.9, "neighbours": 1, "spins": "opposed", "J_meV": 0.3}, {"pair": "Mn1–Mn2", "distance_Å": 5.98, "neighbours": 2, "spins": "parallel", "J_meV": 0.25}, {"pair": "Mn2–Mn2", "distance_Å": 3.88, "neighbours": 1, "spins": "opposed", "J_meV": -0.9}, {"pair": "Mn2–Mn2", "distance_Å": 5.54, "neighbours": 1, "spins": "opposed", "J_meV": 0.43}, {"pair": "Mn2–Mn2", "distance_Å": 5.96, "neighbours": 1, "spins": "opposed", "J_meV": -0.24}]}, "structure": {"cell": {"a": 6.619, "b": 6.881, "c": 6.911, "alpha": 87.23, "beta": 63.37, "gamma": 84.01}, "sites": [["Ca", "2i", 0.2286, 0.4329, 0.23], ["Ca", "2i", 0.2464, 0.8479, 0.8325], ["Mn", "2i", 0.2284, 0.9355, 0.3568], ["Mn", "2i", 0.3034, 0.3406, 0.7352], ["O", "2i", 0.0384, 0.9121, 0.6318], ["O", "2i", 0.1463, 0.1951, 0.9372], ["O", "2i", 0.1619, 0.4459, 0.6029], ["O", "2i", 0.2447, 0.7753, 0.179], ["O", "2i", 0.3743, 0.5157, 0.8533], ["O", "2i", 0.3833, 0.1227, 0.2482], ["O", "2i", 0.4536, 0.7985, 0.4336]], "relaxed_in": "r²SCAN+U (U = 1.7 eV on Mn)", "starting_structure": "a guess, made by putting other elements into another crystal's structure, and relaxing or resizing it with learned potentials"}, "ground_state": {"method": "r²SCAN+U", "program": "dft", "energy_above_hull_meV_per_atom": 104, "magnetic_order": "antiferromagnetic", "kind_of_order_is_decided_in_this_method": false}, "notes_on_the_results": {"notes": ["They are fitted to E = −Σ J e·e over pairs of unit vectors, so a positive J favours parallel spins. There are 16 couplings, out to 6.0 Å, which take in those of longer bonds. Of the couplings, 4 are too small to tell from none, and taken as none. The fit misses the energies by 0.08 meV per spin, where those energies span 12 meV per spin.", "All of one atom's couplings add up to: Mn1 +10.7, Mn2 +11.6 meV. In such a sum each counts as positive where it favours this order. In the model, parallel spins lie 0.63 meV per spin above this order, with the structure held.", "Cooled in UppASD, the model ends in another collinear order, 0.91 meV per spin below this order. That gain is 13.9% of the cooled state's energy. In that state the Mn1–Mn2 pairs at 4.46 Å that are parallel in this order have a mean cosine of −1.00, and the Mn1–Mn2 pairs at 5.90 Å that are opposed in this order have a mean cosine of 0.00.", "In a classical Monte Carlo (UppASD) the cooled state orders at 13 K, against 50 K in mean field. Since that state isn't the collinear order that was calculated, neither of its temperatures is given as a value.", "The remaining notes are on the crystal's structure and ground state.", "The magnetic order is undecided, since the lowest states are too close to rank with confidence.", "The gap depends on the order: in r²SCAN+U and on the same k-points, another state, with a net moment of 4.0 μB per formula unit, has a gap that is 0.38 eV narrower."]}, "run_times": {"this_property": ["r²SCAN+U single point, 25 runs (spin-polarised): from 12 s (22 atoms, 36 k-points) to 28 s (44 atoms, 24 k-points) on 16 vCPUs (AMD EPYC), summing to 7.7 min.", "UppASD, classical Heisenberg Monte Carlo temperature scan with the model's ground state (4 spins and 19 couplings per cell, supercells of some thousands of spins): 18 s on 16 vCPUs (Intel Xeon).", "Together these used 2.1 vCPU-hours."]}}